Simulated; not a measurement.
{"material": "Hf0.5Zr0.5O2 with Ge on 6.25% of the cation sites and uncompensated vacancies on 3.12% of the O sites, stress-free", "series": ["Hf0.5Zr0.5O2 with 2 Ge on cation sites and n uncompensated anion vacancies, in a cell of 32 formula units, stress-free: the number n changes", "Hf0.5Zr0.5O2 with 2 X on cation sites and 2 uncompensated anion vacancies, in a cell of 32 formula units, stress-free: the element X changes", "Hf0.5Zr0.5O2 with n Ge on cation sites and 2 uncompensated anion vacancies, in a cell of 32 formula units, stress-free: the number n changes", "Fluorite oxides with 2 Ge on cation sites and 2 uncompensated anion vacancies, in a cell of 32 formula units, stress-free: the host changes"], "method": "Plane-wave PAW DFT in our DFT code, with static nuclei, in a neutral periodic cell of 32 formula units, Hf15Zr15Ge2O62. Structures were searched with the learned potential PET-MAD, which also proposed the steps, and relaxed on r²SCAN+rVV10's forces at the k-point (¼, ¼, ¼). Values in r²SCAN, PBEsol and LDA are each relaxed again in that functional, on its own lattice, and HSE06's are single points on the r²SCAN+rVV10 structures. Energies, gaps and charges are taken on four k-points that include Γ, after a search for lower electronic states, which also tries spin in the main method, and in the others if the gap is narrow. A gap is between the last filled and the first empty level there, a defect's included. The smooth cutoff is centred at 570 eV, or 510 eV in HSE06. The cell's edges are free and its angles held, but for the monoclinic phase's own. The polar phase's long axis is a, its polar and spacer layers alternate along b, and its polar axis is c. Space groups are those of the pure oxides. Each phase was tested for a plateau by relaxing its atoms further, towards 0.001 eV/Å, and then its cell if they moved, and any fall of over 0.5 meV per formula unit was kept. The cations are in one fixed quasi-random arrangement. Coordinations are Hoppe's effective ones, with their weighted bond lengths. Uncompensated vacancies were put in one at a time, and r²SCAN+rVV10 tried each on every distinct site of each stress-free phase. The search for the tetragonal phase leans against forms in which Hf and Zr lose their eighth bond, and of two searches for a sevenfold phase, one that keeps it whole is preferred to one that half collapses. Two cells' levels are lined up by the mean electrostatic potential at their O atoms. There is no vibrational, surface or interface energy.", "known_errors": ["The checks against measurements give mean differences, for r²SCAN+rVV10 unless another method is named. Our marks were set beforehand. A value's is in brackets, and changes between compositions or stresses have to be within 50% of their size, with 80% going the right way.", "The polar phase's lattice constants, against measured ones of HfO2 with Ce, Y or Zr and of ZrO2: 0.6% off on 16 values (mark 1%). This met our marks.", "The HSE06 gap, against a film of Hf0.5Zr0.5O2: 6% too high on 1 value (mark 10%). This met our marks.", "The tetragonal phase's energy over the monoclinic's at 0 K, against the heats of that change in hot HfO2 and ZrO2: 28% too high on 2 values (mark 30%); the change is 98% off. This missed our marks.", "Whether the dopants with which one lab found a high remanent polarisation (Y, La, Sr, Ba, Nd, Sm and Er) favour polar over monoclinic HfO2, at 6.25%, more than those with a low one (Al, Ga, In, Mg, Co and Ni): 42 of 42 pairs go the right way. This met our marks. The order within either group wasn't tested.", "Which way HfO2's phases move with more Y, Sr, Ba, Mg or Ce, against experiment: 5 of 6 go the right way. This met our marks. The wrong one is Mg's.", "Other dopants weren't checked, nor the effects of vacancies or strain.", "VASP's r²SCAN+rVV10 differs by 6% on 23 energies (of 36 meV per formula unit on average).", "In undoped crystals, on 33 energies (of 47 meV per formula unit on average), the differences from the RPA are 6% for r²SCAN+rVV10, 33% for r²SCAN, 13% for PBEsol, 35% for LDA and 50% for HSE06.", "A doped cell's stress-free phases are searched twice, the second time harder. So a lower form may remain.", "Another quasi-random arrangement of the dopants changed 84 energies between phases by 24% on average, and 28 meV per formula unit at most."], "energy_over_the_polar_phase_meV_per_formula_unit": {"monoclinic (P2₁/c)": {"r²SCAN+rVV10": -16.7, "r²SCAN": -31.6, "PBEsol": -33.1, "LDA": -24.8, "HSE06": -43.9, "methods_agree_on_the_sign": "yes"}, "antipolar orthorhombic (Pbca)": {"r²SCAN+rVV10": -7.7, "r²SCAN": -3.8, "PBEsol": -5.2, "LDA": -10.2, "HSE06": -1.7, "methods_agree_on_the_sign": "too close to tell"}, "tetragonal (P4₂/nmc)": {"r²SCAN+rVV10": 6.4, "r²SCAN": 9.8, "PBEsol": 9.5, "LDA": -4.6, "HSE06": 10.4, "methods_agree_on_the_sign": "no"}}, "lowest_of_these": {"r²SCAN+rVV10": "monoclinic", "r²SCAN": "monoclinic", "PBEsol": "monoclinic", "LDA": "monoclinic", "HSE06": "monoclinic"}, "changes": {"from": "Hf0.5Zr0.5O2 with Ge on 6.25% of the cation sites, stress-free", "the monoclinic (P2₁/c) phase's energy over the polar phase's, in meV per formula unit": {"r²SCAN+rVV10": 16.9, "r²SCAN": 16.7, "PBEsol": 17.4, "LDA": 15.4, "HSE06": 16.2, "methods_agree_on_the_sign": "yes"}, "the antipolar orthorhombic (Pbca) phase's energy over the polar phase's, in meV per formula unit": {"r²SCAN+rVV10": -15.9, "r²SCAN": -20.4, "PBEsol": -13.3, "LDA": -12.5, "HSE06": -22.8, "methods_agree_on_the_sign": "yes"}, "the tetragonal (P4₂/nmc) phase's energy over the polar phase's, in meV per formula unit": {"r²SCAN+rVV10": 3.8, "r²SCAN": 4.3, "PBEsol": 4.2, "LDA": 1.8, "HSE06": 7.7, "methods_agree_on_the_sign": "too close to tell"}, "the polar phase's gap, in eV": {"r²SCAN+rVV10": -1.46, "r²SCAN": -1.37, "PBEsol": -1.12, "LDA": -1.32, "HSE06": -1.87, "methods_agree_on_the_sign": "yes"}, "the polar phase's last filled and first empty levels, in eV": {"HSE06": [1.44, -0.43]}}, "phases": {"polar orthorhombic (Pca2₁)": {"search": "The last vacancy had 63 distinct sites, and r²SCAN+rVV10 refined 6.", "r²SCAN+rVV10": {"a_b_c_A": [5.266, 5.026, 5.088], "volume_per_cation_site_A3": 33.66, "by_element": {"Ge": {"coordination": 2.7, "bond_A": 1.954, "bader_charge_e": 1.34}, "Hf": {"coordination": 6.6, "bond_A": 2.124, "bader_charge_e": 2.72}, "Zr": {"coordination": 6.5, "bond_A": 2.138, "bader_charge_e": 2.69}, "O": {"coordination": 3.3, "bond_A": 2.124, "bader_charge_e": -1.35}}, "mean_anion_shifts_from_fluorite_A": {"tetragonal_along_a": 0.349, "polar_along_c": 0.239, "antipolar_along_c": 0.284}, "rms_shift_from_the_pure_phase_A": 0.15}, "r²SCAN": {"a_b_c_A": [5.286, 5.04, 5.106]}, "PBEsol": {"a_b_c_A": [5.256, 5.022, 5.087]}, "LDA": {"a_b_c_A": [5.206, 4.983, 5.035]}, "gap_eV": {"r²SCAN+rVV10": 2.94, "r²SCAN": 3.06, "PBEsol": 2.61, "LDA": 2.41, "HSE06": 3.68}, "lowest_sites_found": [{"what": "anion vacancy", "bonded_sites": ["Ge", "Hf", "Zr"], "nearest_dopant_A": 2.0, "nearest_vacancy_A": 6.9}, {"what": "anion vacancy", "bonded_sites": ["Ge", "Hf", "Zr"], "nearest_dopant_A": 2.0, "nearest_vacancy_A": 6.9}]}, "monoclinic (P2₁/c)": {"search": "The last vacancy had 63 distinct sites, and r²SCAN+rVV10 refined 6.", "r²SCAN+rVV10": {"a_b_c_A": [5.303, 5.116, 5.186], "angles_deg": [90.0, 90.0, 98.7], "volume_per_cation_site_A3": 34.77, "by_element": {"Ge": {"coordination": 3.0, "bond_A": 1.969, "bader_charge_e": 1.37}, "Hf": {"coordination": 6.6, "bond_A": 2.123, "bader_charge_e": 2.72}, "Zr": {"coordination": 6.6, "bond_A": 2.132, "bader_charge_e": 2.68}, "O": {"coordination": 3.4, "bond_A": 2.124, "bader_charge_e": -1.35}}}, "r²SCAN": {"a_b_c_A": [5.329, 5.135, 5.19], "angles_deg": [90.0, 90.0, 98.8]}, "PBEsol": {"a_b_c_A": [5.3, 5.115, 5.181], "angles_deg": [90.0, 90.0, 99.1]}, "LDA": {"a_b_c_A": [5.249, 5.072, 5.144], "angles_deg": [90.0, 90.0, 99.1]}, "gap_eV": {"r²SCAN+rVV10": 2.59, "r²SCAN": 2.62, "PBEsol": 2.22, "LDA": 2.17, "HSE06": 3.29}, "last_filled_and_first_empty_levels'_shifts_from_the_polar_phase_eV": {"HSE06": [0.23, -0.17]}, "lowest_sites_found": [{"what": "anion vacancy", "bonded_sites": ["Ge", "Hf", "Zr"], "nearest_dopant_A": 2.1, "nearest_vacancy_A": 4.7}, {"what": "anion vacancy", "bonded_sites": ["Ge", "Hf", "Zr"], "nearest_dopant_A": 2.0, "nearest_vacancy_A": 4.7}]}, "antipolar orthorhombic (Pbca)": {"search": "The last vacancy had 63 distinct sites, and r²SCAN+rVV10 refined 6.", "r²SCAN+rVV10": {"a_b_c_A": [5.252, 5.001, 5.089], "volume_per_cation_site_A3": 33.41, "by_element": {"Ge": {"coordination": 3.2, "bond_A": 2.005, "bader_charge_e": 1.36}, "Hf": {"coordination": 6.7, "bond_A": 2.125, "bader_charge_e": 2.72}, "Zr": {"coordination": 6.7, "bond_A": 2.145, "bader_charge_e": 2.69}, "O": {"coordination": 3.4, "bond_A": 2.129, "bader_charge_e": -1.35}}}, "r²SCAN": {"a_b_c_A": [5.265, 5.017, 5.103]}, "PBEsol": {"a_b_c_A": [5.243, 4.996, 5.083]}, "LDA": {"a_b_c_A": [5.2, 4.956, 5.039]}, "gap_eV": {"r²SCAN+rVV10": 3.03, "r²SCAN": 3.07, "PBEsol": 2.64, "LDA": 2.59, "HSE06": 3.78}, "last_filled_and_first_empty_levels'_shifts_from_the_polar_phase_eV": {"HSE06": [-0.03, 0.06]}, "lowest_sites_found": [{"what": "anion vacancy", "bonded_sites": ["Ge", "Hf", "Zr"], "nearest_dopant_A": 2.0, "nearest_vacancy_A": 6.5}, {"what": "anion vacancy", "bonded_sites": ["Ge", "Hf", "Hf"], "nearest_dopant_A": 2.0, "nearest_vacancy_A": 6.5}]}, "tetragonal (P4₂/nmc)": {"search": "The last vacancy had 63 distinct sites, and r²SCAN+rVV10 refined 6.", "r²SCAN+rVV10": {"a_b_c_A": [5.179, 5.067, 5.068], "volume_per_cation_site_A3": 33.25, "by_element": {"Ge": {"coordination": 3.1, "bond_A": 1.96, "bader_charge_e": 1.34}, "Hf": {"coordination": 6.3, "bond_A": 2.124, "bader_charge_e": 2.73}, "Zr": {"coordination": 6.6, "bond_A": 2.141, "bader_charge_e": 2.69}, "O": {"coordination": 3.2, "bond_A": 2.127, "bader_charge_e": -1.35}}, "rms_shift_from_the_pure_phase_A": 0.22, "share_of_Hf_and_Zr_with_eight_bonds_of_those_that_vacancies_allow": 0.8}, "r²SCAN": {"a_b_c_A": [5.221, 5.081, 5.095]}, "PBEsol": {"a_b_c_A": [5.163, 5.062, 5.063]}, "LDA": {"a_b_c_A": [5.102, 5.023, 5.022]}, "gap_eV": {"r²SCAN+rVV10": 3.17, "r²SCAN": 3.22, "PBEsol": 2.85, "LDA": 2.77, "HSE06": 3.98}, "last_filled_and_first_empty_levels'_shifts_from_the_polar_phase_eV": {"HSE06": [0.35, 0.65]}, "lowest_sites_found": [{"what": "anion vacancy", "bonded_sites": ["Ge", "Hf", "Zr", "Zr"], "nearest_dopant_A": 2.1, "nearest_vacancy_A": 5.7}, {"what": "anion vacancy", "bonded_sites": ["Ge", "Hf", "Hf", "Zr"], "nearest_dopant_A": 2.1, "nearest_vacancy_A": 5.7}]}, "non-polar orthorhombic (Pbcn)": {"not_found": "The Pbcn phase wasn't found with fewer vacancies, so there was no cell to put these in."}}, "r²SCAN+rVV10_structure_of_the_polar_phase": {"cell_A": [[10.533, 0.0, 0.0], [0.0, 10.051, 0.0], [0.0, 0.0, 10.175]], "fractional_positions": {"Ge": "0.9827 0.9644 0.0345; 0.2447 0.4911 0.2852", "Hf": "0.0192 0.0118 0.4938; 0.9831 0.2424 0.7499; 0.0163 0.5062 0.4968; 0.9866 0.7346 0.2508; 0.2688 0.2364 0.5049; 0.2691 0.7453 0.4938; 0.4990 0.2413 0.2590; 0.4850 0.2448 0.7503; 0.5091 0.5138 0.9961; 0.5180 0.5116 0.4984; 0.4829 0.7436 0.2466; 0.7365 0.0140 0.7473; 0.7670 0.2461 0.9941; 0.7714 0.2420 0.4981; 0.7517 0.7399 0.0049", "Zr": "0.9891 0.2464 0.2419; 0.0191 0.5182 0.0020; 0.9906 0.7394 0.7322; 0.2353 0.0201 0.2459; 0.2293 0.0079 0.7549; 0.2561 0.2416 0.9831; 0.2338 0.5112 0.7444; 0.2650 0.7462 0.9982; 0.5146 0.0149 0.0005; 0.5179 0.0082 0.5013; 0.4828 0.7446 0.7463; 0.7392 0.0114 0.2459; 0.7334 0.5064 0.2483; 0.7363 0.5102 0.7517; 0.7668 0.7441 0.4990", "O": "0.1444 0.1644 0.1303; 0.1202 0.1521 0.3756; 0.1332 0.1432 0.6207; 0.1237 0.1625 0.8639; 0.0543 0.4193 0.1778; 0.1872 0.4110 0.4466; 0.0645 0.4142 0.6790; 0.1852 0.4217 0.9326; 0.1132 0.6781 0.1086; 0.1247 0.6333 0.3628; 0.1335 0.6480 0.6129; 0.1158 0.6502 0.8630; 0.0600 0.9244 0.1959; 0.1857 0.9125 0.4260; 0.0657 0.9122 0.6748; 0.1855 0.9137 0.9277; 0.3878 0.1387 0.1255; 0.3713 0.1086 0.3736; 0.3878 0.1094 0.6244; 0.3684 0.1072 0.8734; 0.4314 0.3438 0.4261; 0.3165 0.3389 0.6826; 0.4291 0.3463 0.9276; 0.3934 0.6272 0.1123; 0.3699 0.6083 0.3724; 0.3836 0.6067 0.6194; 0.3654 0.6103 0.8683; 0.3223 0.8570 0.1740; 0.4357 0.8419 0.4274; 0.3170 0.8428 0.6725; 0.4384 0.8489 0.9217; 0.6391 0.1473 0.1255; 0.6225 0.1442 0.3756; 0.6364 0.1495 0.6244; 0.6127 0.1477 0.8760; 0.5526 0.4125 0.1771; 0.6796 0.4063 0.4251; 0.5670 0.4138 0.6797; 0.6817 0.4164 0.9304; 0.6324 0.6443 0.1267; 0.6170 0.6462 0.3737; 0.6361 0.6446 0.6245; 0.6134 0.6486 0.8760; 0.5718 0.9105 0.1759; 0.6876 0.9114 0.4259; 0.5704 0.9119 0.6766; 0.6948 0.9154 0.9294; 0.8894 0.1064 0.1136; 0.8709 0.1056 0.3697; 0.8860 0.1075 0.6180; 0.8547 0.1266 0.8602; 0.8107 0.3360 0.1786; 0.9337 0.3417 0.4264; 0.8162 0.3464 0.6711; 0.9269 0.3576 0.9204; 0.8744 0.6064 0.1242; 0.8678 0.6057 0.3727; 0.8852 0.6045 0.6217; 0.8675 0.6413 0.8754; 0.8255 0.8454 0.1696; 0.9389 0.8361 0.4328; 0.8202 0.8444 0.6815"}}, "notes_on_the_results": {"doubts": ["Of the Hf and Zr that could have eight bonds in the tetragonal cell, fewer keep them in r²SCAN (49%) than in r²SCAN+rVV10 (80%). So that cell has distorted there, and part of the difference between the functionals is one of structure."]}, "run_times": ["one phase's search with PET-MAD, and its r²SCAN+rVV10 relaxations in our DFT code, 5 runs (96 atoms): 207 to 347 s each on 4 vCPUs (AMD EPYC).", "one phase's search with PET-MAD, and its r²SCAN+rVV10 relaxations in our DFT code, 5 runs (96 atoms): 261 to 378 s each on 8 vCPUs (AMD EPYC).", "r²SCAN+rVV10 single points in our DFT code with a vacancy on each distinct site, and relaxations with steps from PET-MAD, 8 runs (94 to 95 atoms): 1,489 to 2,674 s each on 8 vCPUs (AMD EPYC).", "tighter r²SCAN+rVV10 relaxations of the phases in our DFT code, 4 runs (94 atoms): 63 to 172 s each on 8 vCPUs (AMD EPYC, Intel Xeon).", "r²SCAN+rVV10 single points in our DFT code, with a search for lower electronic states and Bader charges (94 atoms): 1,009 s on 8 vCPUs (AMD EPYC).", "the phases, bands and saddle relaxed again in r²SCAN, in our DFT code, with steps from PET-MAD (94 atoms): 1,024 s on 8 vCPUs (AMD EPYC).", "tighter r²SCAN relaxations of the phases in our DFT code (94 atoms): 220 s on 8 vCPUs (Intel Xeon).", "r²SCAN single points in our DFT code, with a search for lower electronic states (94 atoms): 417 s on 8 vCPUs (AMD EPYC).", "the phases, bands and saddle relaxed again in PBEsol, in our DFT code, with steps from PET-MAD (94 atoms): 1,229 s on 8 vCPUs (AMD EPYC).", "tighter PBEsol relaxations of the phases in our DFT code (94 atoms): 134 s on 8 vCPUs (AMD EPYC).", "PBEsol single points in our DFT code, with a search for lower electronic states (94 atoms): 166 s on 8 vCPUs (Intel Xeon).", "the phases, bands and saddle relaxed again in LDA, in our DFT code, with steps from PET-MAD (94 atoms): 1,142 s on 8 vCPUs (AMD EPYC).", "tighter LDA relaxations of the phases in our DFT code (94 atoms): 153 s on 8 vCPUs (Intel Xeon).", "LDA single points in our DFT code, with a search for lower electronic states (94 atoms): 85 s on 8 vCPUs (AMD EPYC).", "HSE06 single points in our DFT code, with a search for lower electronic states (94 atoms): 78 s on one H100."]}